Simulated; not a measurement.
{"formula": "CaMgAg4In2", "space_group": "R-3m", "property": "electric field gradients and quadrupole couplings", "method": {"name": "r²SCAN", "program": "dft", "known_error": "In our tests on 74 crystals, 83 quadrupole couplings of various elements lay typically 10% from the measured ones, and within 25% four times in five, though small ones can be far off."}, "notes": ["The gradients are for atoms at rest. Vzz is the tensor's principal value of largest size. A coupling is the size of eQVzz/h, for the isotope's tabulated quadrupole moment Q (Stone, IAEA, INDC(NDS)-0833, 2021). A site's number counts its element's sites in the structure's order.", "Spin–orbit coupling is left out, which can move the gradients at and beside In. In our tests it moved some heavy elements' by next to nothing, and Bi's in Bi₂Se₃ by over half."], "caution": "Some of these results are doubtful; see the notes after them.", "values": {"sites": {"Ca": {"Vzz_1e21_V_per_m2": -0.32, "asymmetry": 0.0, "isotope": "43Ca", "quadrupole_coupling_size_MHz": 0.32, "highest_NQR_line_MHz": 0.069}, "Mg": {"Vzz_1e21_V_per_m2": -0.07, "asymmetry": 0.0, "isotope": "25Mg", "quadrupole_coupling_size_MHz": 0.326, "highest_NQR_line_MHz": 0.098}, "Ag1": {"Vzz_1e21_V_per_m2": 0.07, "asymmetry": 0.0}, "Ag2": {"Vzz_1e21_V_per_m2": 4.03, "asymmetry": 0.0}, "In": {"Vzz_1e21_V_per_m2": 3.16, "asymmetry": 0.0, "Vzz_axis": "along c (towards a neighbouring Ag)", "isotope": "115In", "quadrupole_coupling_size_MHz": 58.9, "highest_NQR_line_MHz": 9.82}}}, "structure": {"cell": {"a": 4.814, "c": 24.22}, "sites": [["Ca", "3a", 0, 0, 0], ["Mg", "3b", 0, 0, 0.5], ["Ag", "6c", 0, 0, 0.1302], ["Ag", "6c", 0, 0, 0.3862], ["In", "6c", 0, 0, 0.2513]], "relaxed_in": "r²SCAN", "starting_structure": "a calculated one from the Alexandria database"}, "ground_state": {"method": "r²SCAN", "program": "dft", "energy_above_hull_meV_per_atom": 62, "magnetic_order": "none"}, "notes_on_the_results": {"notes": ["By Löwdin's projections, In's p orbital along the axis of Vzz holds 0.99 electrons, and the two across it 1.01 each on average. These counts move charge from anions to cations, so they compare only between sites with like neighbours, and to about 0.03 electron. In our tests an imbalance of under 0.2 electron followed the gradient poorly.", "At Ca, Mg, Ag1 and Ag2, a coarser mesh of k-points may change the gradient by up to a quarter, or by 0.04 × 10²¹ V/m² where it is small."]}, "run_times": {"this_property": ["r²SCAN single point with electric field gradients, 2 runs (8 atoms): 10 s (1,323 k-points) and 18 s (2,916 k-points) on 16 vCPUs (AMD EPYC).", "r²SCAN single point (8 atoms, 500 k-points): 21 s on 4 vCPUs (AMD EPYC).", "Together these used 8.9 vCPU-minutes."]}}